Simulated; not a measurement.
{"formula": "CuAlTeS", "space_group": "I2_12_12_1", "property": "Seebeck coefficient against doping and temperature", "of": {"carriers": "electrons"}, "method": {"name": "Boltzmann equation at a constant relaxation time, on HSE06's bands with spin–orbit coupling, as our own script fitted them to its levels and r²SCAN's", "program": "The DFT code and BoltzTraP2 26.3.1", "known_error": "In our only tests with gaps over 1 eV in r²SCAN, on three oxides and TiCoSb, whose gaps reach 2.2 eV, it fell short of all 14 measured coefficients, typically by a third."}, "notes": ["BoltzTraP2 interpolated the bands from 312 k-points that symmetry leaves distinct, and misses further points near the edges by about 2 meV.", "Each mass is that of one parabolic band with as many electrons and the same conductivity or Seebeck coefficient.", "The values without an axis are for grains of all orientations side by side.", "While one sign of carrier conducts, the coefficient depends on how the relaxation time changes with energy, and not on its length. The second set of values has scattering in proportion to the density of states, which in doped crystals missed measurements by more, nearly always falling short, and sometimes had the wrong sign.", "Doping only moves the Fermi level in the static crystal's bands, which is crude at 10²¹ per cm³. Phonon drag and polarons are left out, and whether the crystal can be so doped or so heated isn't calculated.", "The remaining notes are on the crystal's structure and ground state.", "r²SCAN puts Cu's and Ag's filled d levels too high, so such a compound's gap is typically 0.6 to 1.1 eV too narrow, and can close."], "caution": "Some of these results are doubtful; see the notes after them.", "structure": {"cell": {"a": 5.676, "b": 5.689, "c": 11.198}, "sites": [["Cu", "4c", 0, 0.25, 0.1009], ["Al", "4c", 0, 0.25, 0.6105], ["Te", "4a", 0.2376, 0, 0.25], ["S", "4b", 0.25, 0.5139, 0]], "relaxed_in": "r²SCAN", "starting_structure": "a calculated one from the Open Quantum Materials Database"}, "values": {"net_doping_per_cm3": [1e+18, 1e+19, 1e+20, 1e+21], "seebeck_coefficient_microvolt_per_K": {"300 K": [-318, -140, -39, null], "600 K": [-410, -220, -78, null], "900 K": [-468, -275, -115, null]}, "seebeck_coefficient_with_scattering_by_density_of_states_microvolt_per_K": {"300 K": [-266, -99, -18, null], "600 K": [-355, -168, -38, null], "900 K": [-408, -215, -60, null]}, "seebeck_coefficient_by_axis_microvolt_per_K": {"a": {"300 K": [-318, -140, -40, null], "600 K": [-411, -221, -79, null], "900 K": [-469, -276, -116, null]}, "b": {"300 K": [-319, -141, -40, null], "600 K": [-412, -222, -79, null], "900 K": [-470, -276, -116, null]}, "c": {"300 K": [-317, -139, -38, null], "600 K": [-409, -218, -76, null], "900 K": [-466, -272, -114, null]}}, "conductivity_over_relaxation_time_1e18_per_ohm_m_s": {"300 K": [0.11, 1.0, 8.4, null], "600 K": [0.098, 0.96, 8.2, null], "900 K": [0.092, 0.9, 8.0, null]}, "conductivity_over_relaxation_time_by_axis_1e18_per_ohm_m_s": {"a": {"300 K": [0.1, 1.0, 8.4, null], "600 K": [0.096, 0.94, 8.2, null], "900 K": [0.09, 0.89, 7.9, null]}, "b": {"300 K": [0.1, 0.97, 8.2, null], "600 K": [0.094, 0.92, 8.0, null], "900 K": [0.088, 0.87, 7.8, null]}, "c": {"300 K": [0.11, 1.1, 8.7, null], "600 K": [0.1, 1.0, 8.5, null], "900 K": [0.097, 0.95, 8.2, null]}}, "undoped_seebeck_coefficient_microvolt_per_K": {"900 K": -456}, "undoped_seebeck_coefficient_with_scattering_by_density_of_states_microvolt_per_K": {"900 K": -904}, "undoped_seebeck_coefficient_by_axis_microvolt_per_K": {"a": {"900 K": -294}, "b": {"900 K": -334}, "c": {"900 K": -800}}, "undoped_conductivity_over_relaxation_time_1e18_per_ohm_m_s": {"900 K": 0.00018}, "undoped_conductivity_over_relaxation_time_by_axis_1e18_per_ohm_m_s": {"a": {"900 K": 0.0002}, "b": {"900 K": 0.00019}, "c": {"900 K": 0.00016}}, "undoped_carriers_of_each_sign_per_cm3": {"900 K": 1500000000000000.0}, "fermi_level_above_the_conduction_band_bottom_eV": {"300 K": [-0.03, 0.06, 0.27, null], "600 K": [-0.12, 0.02, 0.26, null], "900 K": [-0.23, -0.04, 0.24, null]}, "conductivity_mass_in_electron_masses": {"300 K": [0.27, 0.28, 0.33, null], "600 K": [0.29, 0.29, 0.34, null], "900 K": [0.31, 0.31, 0.35, null]}, "seebeck_mass_in_electron_masses": {"300 K": [0.25, 0.26, 0.28, null], "600 K": [0.26, 0.27, 0.29, null], "900 K": [0.27, 0.28, 0.31, null]}, "highest_power_factor_over_relaxation_time_1e10_W_per_m_K2_s": {"300 K": 2.0, "600 K": 5.6, "900 K": 13}, "doping_at_that_power_factor_per_cm3": {"300 K": 1e+19, "600 K": 4e+19, "900 K": 3e+20}, "seebeck_coefficient_at_that_power_factor_microvolt_per_K": {"300 K": -135, "600 K": -131, "900 K": -76}, "with_a_coefficient_of_at_least_100_microvolt_per_K": {"highest_power_factor_over_relaxation_time_1e10_W_per_m_K2_s": {"900 K": 11}, "doping_at_that_power_factor_per_cm3": {"900 K": 1e+20}, "seebeck_coefficient_at_that_power_factor_microvolt_per_K": {"900 K": -101}}, "gap_of_these_bands_eV": 1.65}, "ground_state": {"method": "r²SCAN", "program": "dft", "energy_above_hull_meV_per_atom": 71, "magnetic_order": "none"}, "notes_on_the_results": {"notes": ["The bands are r²SCAN's, corrected by a fit to HSE06's own levels at 44 k-points. Near the edges the fit misses a point that is left out of it by about 6 meV, on average.", "The bands have a gap of 1.65 eV, against a gap of 1.11 eV in r²SCAN with spin–orbit coupling.", "Within 0.3 eV of their bottom, the conduction bands have minima at Γ (one valley).", "The undoped values hang on the gap, and the coefficient above all on the assumption that electrons and holes have the same relaxation time. At 900 K they hold only for a perfect crystal, since a real one's defects can outnumber so few carriers. At 900 K the coefficient can be tens of μV/K off, since the sums count no state over 18 kT from the Fermi level. At 300 and 600 K the gap is too wide for the sums to give them.", "A null Seebeck coefficient at one doping is where the Fermi level would lie over 0.5 eV beyond the gap, which wasn't calculated.", "The highest power factor is sought among the dopings of 10¹⁷ to 10²¹ per cm³ that give the coefficient the carriers' own sign, and leave the Fermi level within 0.5 eV of the gap. At 900 K it is still rising at one of those limits. At 900 K its coefficient is under 100 μV/K in size, so the carriers' own conduction of heat would leave a poor thermoelectric."]}, "run_times": {"this_property": ["r²SCAN+SOC single point with band energies, 4 runs (8 atoms, 48 k-points): from 13 s (bands at 91 k-points) to 39 s (bands at 86 k-points) on 16 vCPUs, summing to 1.7 min.", "r²SCAN+SOC single point with band energies (8 atoms, 48 k-points, bands at 8 k-points): 37 s on 4 vCPUs (Intel Xeon).", "Gaussian-process model of a hybrid's correction to the bands, 3 runs: 1 to 2 s each on 4 vCPUs (AMD EPYC), summing to 4 s.", "HSE06+SOC single point with band energies, 2 runs (8 atoms, 3×3×3 k-mesh, light settings): 76 s (bands at 16 k-points) and 2.7 min (bands at 20 k-points) on 16 vCPUs (Intel Xeon).", "BoltzTraP2, band interpolation and Boltzmann transport (8 atoms, 10 bands, 312 irreducible k-points): 5 s on 4 vCPUs (AMD EPYC).", "BoltzTraP2, band interpolation and search for valleys (8 atoms, 10 bands, 312 irreducible k-points): 3 s on 4 vCPUs (AMD EPYC).", "Together these used 95 vCPU-minutes."]}}